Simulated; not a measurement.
{"formula": "Y2ScInS6", "space_group": "R3", "property": "point defect", "of": {"defect": "Sc vacancy"}, "method": {"name": "HSE06 supercell at one k-point, with the atoms held where r²SCAN left them after a search in PBEsol, and corrected for its size", "program": "VASP 6.6.1, with our DFT code for the band gap and the permittivities, and pydefect 0.10.1 for the correction"}, "notes": ["Charges from +3 to −3 were calculated, in a supercell of 50 atoms whose images lie 9.8 Å apart. There, at one mean-value k-point, away from Γ, VASP relaxed 44 defect structures with PBEsol, and then, with r²SCAN, the best at each charge that the defect held. A relaxation stops, often at its first step in the second functional, once it is predicted to gain under 4 meV more in the first or 8 meV in the second, and that gain is counted. One that runs out of steps may have up to 50 meV left. The size correction (after Kumagai and Oba) uses a static permittivity of 18 to 20 by axis.", "Only the nearest neighbours are listed, so longer bonds may be left out.", "The remaining notes are on the crystal's structure and ground state.", "The gap in r²SCAN is typically 20 to 30% too narrow, by our tests."], "caution": "Some of these results are doubtful; see the notes after them.", "structure": {"cell": {"a": 6.731, "c": 17.961}, "sites": [["Y", "3a", 0, 0, 0], ["Y", "3a", 0, 0, 0.4954], ["Sc", "3a", 0, 0, 0.6978], ["In", "3a", 0, 0, 0.2024], ["S", "9b", 0.0415, 0.348, 0.7683], ["S", "9b", 0.0427, 0.684, 0.2684]], "relaxed_in": "r²SCAN", "starting_structure": "a calculated one from the Alexandria database"}, "values": {"host_band_gap_eV": 2.65, "stable_charges": null, "transition_levels": [{"charges": "+3/+1", "above_valence_band_eV": null, "below_conduction_band_eV": null}, {"charges": "+1/-1", "above_valence_band_eV": null, "below_conduction_band_eV": null}, {"charges": "-1/-3", "above_valence_band_eV": 1.45, "below_conduction_band_eV": 1.19}]}, "ground_state": {"method": "r²SCAN", "program": "our DFT code", "energy_above_hull_meV_per_atom": 52, "magnetic_order": "none"}, "notes_on_the_results": {"notes": ["VASP then ran HSE06 on seven of the defect's structures and on the perfect cell, with the atoms held. Those are the states that were stable in r²SCAN or might become so, and the hybrid hasn't tested any other charge. The valence-band top is the perfect cell's highest level, moved by r²SCAN's step from its k-point to the true top, and the gap of 2.6 eV is HSE06's by our DFT code.", "As the Fermi level rises through the gap, the defect's charge seems to go from +3 to +1, then −1, then −3. (+3/+1) isn't settled, and came out 0.76 eV above the valence-band top and 1.88 eV below the conduction-band bottom. It takes more than one electron at once (negative U), and there the charge +2 lies 0.27 eV higher. (+1/−1) isn't settled: at a charge of 0, its hole might trap itself in so polar a crystal, and no distortion that would trap it was calculated. Whatever that state's energy, the charges +1 and −1 cross 1.10 eV above the valence-band top and 1.55 eV below the conduction-band bottom, so the acceptor level is at least that deep. The charge of +1 may not be stable at all, since the state at a charge of 0 may lie lower. (−1/−3) lies 1.45 eV above the valence-band top and 1.19 eV below the conduction-band bottom. It takes more than one electron at once (negative U), and there the charge −2 lies 0.57 eV higher.", "Counting from the valence-band top, the study from r²SCAN's energies, in the same gap, has (+3/+1) at 0.65 eV; (+1/−1) unsettled at 1.03 eV; (−1/−3) at 1.34 eV.", "At a charge of −3, its 6 nearest S (at first 2.55 to 2.65 Å away) move about 0.1 Å outwards. At a charge of −1, one S atom nearby moves 1.2 Å, and then has 1 S at 2.08 Å. At a charge of +1, one S atom nearby moves 2.4 Å, and then has 2 S at 2.10 Å. At a charge of +3, one S atom nearby moves 2.5 Å, into the empty site, and then has 2 S at 2.04 to 2.07 Å, while one other S atom moves 1.5 Å, and 4 atoms have between them formed 3 S–S bonds of 2.04 to 2.10 Å.", "At a charge of +3 at least one starting structure didn't settle, or rearranged the whole cell, and is left out. At a charge of −1 or above, the vacancy's holes can bond the anions around it in many ways. So further starting structures brought those anions together, or moved one towards the empty site. The most promising new structures, if any, were also relaxed in r²SCAN, and count where it finds them clearly lower. A still lower one isn't ruled out.", "HSE06 often makes so wide a gap too narrow, by a few tenths of an eV or, in the widest, by over 2 eV, so levels may lie further from one edge or both than is given, and one just inside the true gap may be missed."], "on_the_method": {"known_error": "This sort of defect wasn't checked systematically, but donors' levels deeper than 0.1 eV were 0.3 eV from measured ones on average, and anion vacancies' 0.5 eV."}}, "run_times": {"this_property": ["Our DFT code, r²SCAN single point (10 atoms, 50 k-points): 8 s on 4 vCPUs (Intel Xeon).", "Our DFT code, HSE06 single point with band energies (10 atoms, 50 k-points, bands at 2 k-points): 43 s on 16 vCPUs (AMD EPYC).", "Our DFT code, r²SCAN single point with band energies (10 atoms, 98 k-points, bands at 4 k-points): 13 s on 4 vCPUs (Intel Xeon).", "Our DFT code, r²SCAN DFPT Γ-point phonons, permittivity and Born charges with their ground state (10 atoms, 4×4×4 k-mesh, further k-points of its own for the field's response): 39 s on 16 vCPUs (Intel Xeon).", "pydefect, finite-size charge corrections, 64 runs: 1 to 4 s each on 4 vCPUs, summing to 2.2 min.", "Its runs, timed or not, include those on the perfect crystal, and the semilocal search for the defect's structures."]}}